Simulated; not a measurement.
{"material": "amorphous Bi₁₃Al₈Te₇₉ oxide", "nominal_atomic_percent": {"Al": 2.76, "Bi": 4.49, "O": 65.46, "Te": 27.29}, "how_its_cells_were_made": "The learned potential PET-MAD-S 1.6 cooled 6 melts of about 100 atoms (starting temperature 2800 to 3200 K) at 62 to 69 K/ps, with its pressure corrected to DFT's, to 45% of their starting temperature, and then to 300 K in a few ps. VASP, in r²SCAN+rVV10 without spin, then relaxed each glass's atoms and volume at 0 K. Springs kept the hot anions from pairing. So fast a quench leaves more disorder than a real glass has, and the composition may really crystallise or unmix.", "cells": 6, "density": {"method": "The volume that VASP's r²SCAN+rVV10 gave after the learned potential's quench.", "known_error": "It was 4% from the measured density (root mean square) in 45 oxide glasses and dense films.", "g_per_cm3": 5.82}, "thermal_conductivity": {"method": "Calculated by the harmonic theory of Allen and Feldman, in r²SCAN+rVV10 without spin, by our plane-wave PAW DFT code. That relaxed each cell's atoms again at its volume, to 0.003 eV/Å, and found its force constants by perturbation theory, at 500 eV and Γ. They were interpolated to 4×4×4 wavevectors, with the long-ranged forces of the Born charges. A mode's diffusivity sums its couplings to the others by the heat flux, and we gave that sum's delta function a Gaussian's standard deviation of 0.87 to 0.97 meV, which is four spacings of the lower half of the modes. The modes have Bose–Einstein statistics, and the structure is frozen at every temperature. Anharmonicity, the long free paths of sound waves, any electrons' heat and a film's interfaces are left out.", "known_error": "It usually reads low, and it failed its check on films. For about 55 bulk oxide glasses at room temperature, it gave a median 0.8 of the measured value, and 0.65 to 1.1 for eight in ten. About a quarter of those were measured as diffusivities, which we multiplied by our own heat capacities. For 19 oxide and nitride films the median was 0.8 too, but that range was 0.5 to 1.6, and it predicted the changes between one laboratory's films no better than assuming none. In–Zn and In–Ga–Zn oxides read 0.45 to 0.75, and no oxide of Hf or Zr could be checked. Other temperatures are nearly unchecked, and the cold values can be much lower still, as Si₃N₄'s was at 100 K.", "numerical_tests": "In tests on three to fourteen oxide cells each, other k-points, a higher cutoff or HSE06 moved the value at 300 K by under 2%. Twice the atoms moved Al₂O₃'s by 2%, and SiO₂'s by −1 ± 8%. VASP's force constants, with our own sum, agreed within 3% in two cells.", "cautions": ["Some of these results are doubtful; see the notes after them."], "at_300_k_w_per_m_k": 0.501, "its_standard_error_over_the_cells": 0.006, "by_cell_at_300_k_w_per_m_k": {"1": 0.51, "2": 0.472, "3": 0.508, "4": 0.514, "5": 0.504, "6": 0.502}, "thermal_diffusivity_at_300_k_mm2_per_s": 0.245, "by_temperature_w_per_m_k": {"100 K": 0.292, "150 K": 0.373, "200 K": 0.43, "250 K": 0.472, "300 K": 0.501, "400 K": 0.539, "500 K": 0.561, "600 K": 0.574}, "notes_on_the_results": {"cautions": ["In cells 1, 2 and 5, some interpolated modes away from Γ are imaginary, and are left out."]}}, "minimum_thermal_conductivity": {"method": "Cahill and Pohl's formula, for comparison, with the speeds of sound from Voigt's averages of VASP's r²SCAN+rVV10 elastic constants. For those a learned potential proposed how the ions follow a strain.", "known_error": "For about 75 oxides and nitrides, the value at 300 K was a median 1.0 times the measured one, and 0.7 to 1.6 for eight in ten. Such cells' Young's moduli average about a fifth under the measured ones, so the speeds are probably a tenth low.", "longitudinal_and_transverse_speeds_km_per_s": [3.07, 1.74], "at_300_k_w_per_m_k": 0.56, "at_high_temperature_w_per_m_k": 0.58}, "thermodynamics": {"method": "Our harmonic sums over the same r²SCAN+rVV10 modes of our DFT code, at constant volume.", "known_error": "They weren't checked against measurements. They leave out anharmonicity, expansion, the glass transition and the configurational entropy.", "heat_capacity_j_per_g_k": {"100 K": 0.176, "150 K": 0.241, "200 K": 0.29, "250 K": 0.326, "300 K": 0.352, "400 K": 0.387, "500 K": 0.407, "600 K": 0.419}, "vibrational_entropy_at_300_k_j_per_k_and_mole_of_atoms": 24.3, "zero_point_energy_mev_per_atom": 61.8}, "vibrations": {"method": "Our sums over the same harmonic r²SCAN+rVV10 modes and Allen–Feldman diffusivities of our DFT code, with the cells pooled. A participation ratio is 1 where all atoms share a mode's energy equally.", "known_error": "They weren't checked against measurements. In four cells of various glasses, VASP's wavenumbers agreed within about 5 cm⁻¹ (root mean square). So small a cell describes the lowest band poorly, and overstates a localised mode's participation ratio.", "columns": ["per cent of the modes", "their mean diffusivity in mm²/s", "per cent of the conductivity at 300 K", "their mean participation ratio at Γ", "per cent of the infrared intensity at Γ, by the Born charges of every cell"], "by_wavenumber_per_cm": {"0 to 50": [5.4, 0.473, 13.2, 0.26, 0.8], "50 to 100": [11.7, 0.315, 19.0, 0.29, 2.4], "100 to 150": [10.6, 0.245, 13.1, 0.34, 3.5], "150 to 200": [9.9, 0.219, 10.8, 0.39, 5.4], "200 to 250": [8.0, 0.221, 8.4, 0.36, 6.1], "250 to 300": [7.6, 0.231, 7.9, 0.34, 8.2], "300 to 350": [7.0, 0.235, 7.1, 0.3, 8.6], "350 to 400": [5.8, 0.207, 4.9, 0.26, 6.9], "400 to 450": [4.8, 0.16, 2.9, 0.18, 5.3], "450 to 500": [4.1, 0.135, 1.9, 0.14, 5.6], "500 to 550": [3.3, 0.108, 1.1, 0.11, 5.7], "550 to 600": [3.6, 0.166, 1.7, 0.13, 10.5], "600 to 650": [4.2, 0.225, 2.5, 0.18, 11.6], "650 to 700": [4.1, 0.249, 2.4, 0.2, 8.3], "700 to 750": [4.0, 0.232, 1.9, 0.17, 5.0], "750 to 800": [3.6, 0.148, 1.0, 0.13, 3.2], "800 to 850": [1.6, 0.082, 0.2, 0.05, 1.7], "850 to 900": [0.4, 0.028, 0.0, 0.02, 0.5], "900 to 950": [0.2, 0.049, 0.0, 0.02, 0.4], "950 to 1000": [0.2, 0.017, 0.0, 0.03, 0.3]}}, "dielectric_response": {"method": "Perturbation theory in r²SCAN+rVV10 by our DFT code, on a shifted 2×2×2 mesh, with the ions' part from the harmonic modes at Γ. One soft mode can dominate that part in a cell, so these are medians over every cell.", "known_error": "These weren't themselves checked against measurements. In 356 oxide cells both constants were a median 2% above those of a method in VASP, whose static constant erred by about 25% against measured oxides. That one was 1.6 to 1.8 times too high for five of nine films with much La or Zr, and only 0.4 to 0.6 of the four highest measured constants, those of Nb₂O₅, SrTa₂O₆, LaLuO₃ and a bismuth borate.", "electronic_dielectric_constant": 4.54, "static_dielectric_constant": 27.1, "mean_born_charges_e": {"Al": 3.25, "Bi": 4.43, "O": -2.2, "Te": 4.25}}, "run_times": ["r²SCAN+rVV10 relaxation, perturbation theory with a field and Allen–Feldman sums in our DFT code, 6 runs (99 to 101 atoms): 679 to 840 s each on 16 vCPUs (AMD EPYC)."]}